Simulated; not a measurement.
{"formula": "K2B4O7", "space_group": "P-1", "property": "relaxed structure and ground state", "method": {"name": "SCAN", "program": "VASP 6.6.1", "in_general": "The crystal is relaxed with density functional theory in VASP, a plane-wave PAW code, using SCAN, a meta-GGA functional, with spin. DFT starts from a learned potential's guess (PET-MAD or PET-OMat) where that lies near the starting structure, and from the starting structure too where the guess goes far. A few collinear magnetic orders are tried wherever a moment survives, and the relaxation keeps the starting symmetry unless such an order lowers it. All this is at 0 K, for perfectly ordered crystals, without zero-point energy, spin–orbit coupling, a Hubbard U or long-range dispersion forces. VASP gives the energies, forces and stresses, and our own optimiser moves the atoms and the cell, with the stress corrected for the finite cutoff."}, "values": {"volume_Å3_per_atom": 11.79, "density_g_per_cm3": 2.53, "formation_energy_eV_per_atom": -2.598, "band_gap_eV": 5.5, "least_direct_gap_eV": 5.54, "magnetic_order": "none"}, "structure": {"cell": {"a": 6.478, "b": 9.548, "c": 10.369, "alpha": 89.36, "beta": 77.29, "gamma": 78.73}, "sites": [["K", "2i", 0.1255, 0.1266, 0.0423], ["K", "2i", 0.1645, 0.5222, 0.126], ["K", "2i", 0.2454, 1.0042, 0.4048], ["K", "2i", 0.2916, 0.6275, 0.5028], ["B", "2i", 0.0467, 0.1543, 0.7321], ["B", "2i", 0.1653, 0.3018, 0.547], ["B", "2i", 0.3108, 0.9119, 0.7289], ["B", "2i", 0.3121, 0.3133, 0.7489], ["B", "2i", 0.3695, 0.8091, 0.1571], ["B", "2i", 0.3753, 0.5567, 0.8122], ["B", "2i", 0.3821, 0.2985, 0.3156], ["B", "2i", 0.4458, 0.779, 0.9052], ["O", "2i", 0.0082, 0.2309, 0.6105], ["O", "2i", 0.1542, 0.8704, 0.1812], ["O", "2i", 0.1525, 0.232, 0.8056], ["O", "2i", 0.1749, 0.012, 0.6765], ["O", "2i", 0.1781, 0.3217, 0.4142], ["O", "2i", 0.2675, 0.4466, 0.8317], ["O", "2i", 0.3039, 0.905, 0.8613], ["O", "2i", 0.2984, 0.3524, 0.6108], ["O", "2i", 0.3283, 0.6573, 0.9131], ["O", "2i", 0.3491, 0.255, 0.1909], ["O", "2i", 0.4572, 0.8157, 0.6387], ["O", "2i", 0.4619, 0.7637, 0.261], ["O", "2i", 0.4723, 0.4327, 0.3011], ["O", "2i", 0.4915, 0.803, 0.0319]], "relaxed_in": "SCAN", "starting_structure": "a measured one from the Crystallography Open Database", "before_relaxation": {"space_group": "P-1", "cell": {"a": 6.484, "b": 9.604, "c": 10.413, "alpha": 89.28, "beta": 77.25, "gamma": 78.75}, "sites": [["K", "2i", 0.1306, 0.1249, 0.0414], ["K", "2i", 0.1639, 0.52, 0.1255], ["K", "2i", 0.2508, 0.9988, 0.4071], ["K", "2i", 0.2876, 0.6257, 0.5026], ["B", "2i", 0.0498, 0.1547, 0.7321], ["B", "2i", 0.1685, 0.3, 0.5461], ["B", "2i", 0.3088, 0.9112, 0.7296], ["B", "2i", 0.3134, 0.3137, 0.7492], ["B", "2i", 0.3668, 0.8075, 0.1562], ["B", "2i", 0.3747, 0.5566, 0.8119], ["B", "2i", 0.3839, 0.2978, 0.3157], ["B", "2i", 0.4431, 0.7772, 0.9055], ["O", "2i", 0.0119, 0.23, 0.6102], ["O", "2i", 0.1519, 0.8687, 0.181], ["O", "2i", 0.1553, 0.2313, 0.8057], ["O", "2i", 0.1762, 0.0121, 0.6775], ["O", "2i", 0.1803, 0.3206, 0.4147], ["O", "2i", 0.2669, 0.4467, 0.8306], ["O", "2i", 0.2982, 0.9015, 0.8621], ["O", "2i", 0.3034, 0.3501, 0.6101], ["O", "2i", 0.329, 0.6545, 0.9134], ["O", "2i", 0.351, 0.2554, 0.1907], ["O", "2i", 0.4554, 0.8167, 0.639], ["O", "2i", 0.4593, 0.7619, 0.2593], ["O", "2i", 0.4749, 0.431, 0.3019], ["O", "2i", 0.4884, 0.8023, 0.0314]]}}, "measured": ["Measured at an unlisted temperature: a = 6.484 Å, b = 9.604 Å, c = 10.413 Å, α = 89.28°, β = 77.25° and γ = 78.75° (Krogh-Moe, Acta Crystallographica B 28, 3089, 1972; COD 2107366). The relaxed volume is 1.1% smaller. In the measured cell, the relaxed fractional coordinates put every atom within 0.07 Å of its measured place."], "notes_on_the_results": {"notes": ["Relaxed K₂B₄O₇: space group P-1, 52 atoms in the primitive cell, 11.79 Å³ per atom, 2.53 g/cm³", "Neighbours: K1 has 8 O (6 at 2.63 to 2.82 and 2 at 3.19 to 3.24 Å) [2 more O at 3.50 to 3.53 Å]. K2 has 8 O at 2.66 to 3.37 Å [2 more O at 3.47 to 3.54 Å]. K3 has 10 O at 2.71 to 3.38 Å and 1 K at 3.37 Å [1 more O at 3.64 Å]. K4 has 8 O at 2.63 to 2.92 Å [1 more O at 3.33 Å]. B1, B4, B7 and B8 have 4 O at 1.43 to 1.50 Å. B2, B3, B5 and B6 have 3 O at 1.36 to 1.38 Å. O1 and O9 have 2 B at 1.37 to 1.50 Å (117 to 121° apart) and 3 K (1 at 2.63 to 2.66 and 2 at 2.99 to 3.34 Å). O2 and O11 have 2 B at 1.37 to 1.50 Å (120 to 137° apart) and 3 K (2 at 2.79 to 2.88 and 1 at 3.24 to 3.38 Å). O3, O4, O5, O7, O8 and O12 have 2 B at 1.36 to 1.50 Å (117 to 130° apart) and 2 K at 2.63 to 3.05 Å. O6 has 2 B at 1.36 and 1.49 Å (127° apart) and 2 K at 2.69 and 3.04 Å. O10 has 2 B at 1.43 and 1.46 Å (110° apart) and 3 K (1 at 2.74, 1 at 2.77 and 1 at 3.31 Å). O13 has 2 B at 1.38 and 1.50 Å (117° apart) and 3 K (1 at 2.71, 1 at 2.79 and 1 at 2.98 Å). O14 has 2 B at 1.36 and 1.44 Å (132° apart) and 1 K at 2.65 Å. The shortest K–B distance is 3.05 Å and K–K 3.25 Å.", "Formation energy: −2.598 eV per atom, from bcc K (space group Im-3m), α-rhombohedral B (space group R-3m) and O₂ molecules.", "Magnetism: no moments survive from a start with parallel spins.", "Band gap (SCAN): 5.50 eV, indirect, from a point near k = (0.46, 0.38, 0.25) to Γ. The least direct gap is 5.54 eV, at Γ. Here k is in the reciprocal axes of the conventional cell."]}, "run_times": {"this_calculation": ["The learned potential PET-MAD, first guess at the structure, which DFT may not use (52 atoms): 28 s on 4 vCPUs (Intel Xeon).", "VASP, SCAN single point, 2 runs (52 atoms): 17 min (12 k-points, spin-polarised, light settings) and 18 min (40 k-points) on 16 vCPUs.", "The learned potential PET-OMat, finite-difference Hessian to precondition DFT's relaxation (52 atoms): 38 s on 4 vCPUs (AMD EPYC).", "VASP, SCAN relaxation (52 atoms, 12 k-points, 20 steps): 68 min on 16 vCPUs (AMD EPYC).", "VASP, SCAN single point with band energies (52 atoms, 18 k-points, bands at 97 k-points): 64 min on 16 vCPUs (AMD EPYC).", "Together these used 45 vCPU-hours."]}}